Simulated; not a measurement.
{"formula": "Mg2SeS", "space_group": "R-3m", "property": "point defect", "of": {"defect": "Se vacancy"}, "method": {"name": "DD-RSH-CAM supercell at one k-point, with the atoms held where r²SCAN left them after a search in PBEsol, and corrected for its size", "program": "VASP 6.6.1, with our DFT code for the band gap and the permittivities, and pydefect 0.10.1 for the correction", "known_error": "Seven anion vacancies' levels were 0.2 eV from measured ones on average."}, "notes": ["Charges from +2 to 0 were calculated, in a supercell of 48 atoms whose images lie 10.0 Å apart. There, at one mean-value k-point, away from Γ, VASP relaxed seven defect structures with PBEsol, and then, with r²SCAN, the best at each charge that the defect held. A relaxation stops, often at its first step in the second functional, once it is predicted to gain under 4 meV more in the first or 8 meV in the second, and that gain is counted. One that runs out of steps may have up to 50 meV left. The size correction (after Kumagai and Oba) uses a static permittivity of 15.9 to 16.1 by axis.", "The remaining notes are on the crystal's structure and ground state.", "The gap in r²SCAN is typically 20 to 30% too narrow, by our tests."], "caution": "Some of these results are doubtful; see the notes after them.", "structure": {"cell": {"a": 3.775, "c": 18.497}, "sites": [["Mg", "6c", 0, 0, 0.2469], ["Se", "3a", 0, 0, 0], ["S", "3b", 0, 0, 0.5]], "relaxed_in": "r²SCAN", "starting_structure": "a calculated one from the Alexandria database"}, "values": {"host_band_gap_eV": 3.41, "stable_charges": [2, 1, 0], "further_charges_may_be_stable": true, "transition_levels": [{"charges": "+2/+1", "above_valence_band_eV": 2.38, "below_conduction_band_eV": 1.03}, {"charges": "+1/0", "above_valence_band_eV": 2.54, "below_conduction_band_eV": 0.87}]}, "ground_state": {"method": "r²SCAN", "program": "our DFT code", "energy_above_hull_meV_per_atom": 19, "magnetic_order": "none"}, "notes_on_the_results": {"notes": ["VASP then ran DD-RSH-CAM on three of the defect's structures and on the perfect cell, with the atoms held. Those are the states that were stable in r²SCAN or might become so, and the hybrid hasn't tested any other charge. The valence-band top is the perfect cell's highest level, moved by r²SCAN's step from its k-point to the true top, and the gap of 3.4 eV is DD-RSH-CAM's by our DFT code. DD-RSH-CAM's share of exact exchange falls from 100% at short range to 19% at long range, which is the inverse of the crystal's electronic permittivity, and is half way between at 0.4 Å.", "As the Fermi level rises through the gap, the defect's charge goes from +2 to +1, then 0. (+2/+1) lies 2.38 eV above the valence-band top and 1.03 eV below the conduction-band bottom. (+1/0) lies 2.54 eV above the valence-band top and 0.87 eV below the conduction-band bottom. No negative state was found to be stable in the gap.", "Counting from the valence-band top, the study from r²SCAN's energies, in HSE06's gap of 2.9 eV, has (+2/+1) at 2.05 eV; (+1/0) at 2.27 eV. That puts (+2/+1) 0.85 eV and (+1/0) 0.62 eV below HSE06's conduction-band bottom.", "At a charge of +2, its 6 nearest Mg (at first 2.70 Å away) move about 0.25 Å outwards. At a charge of +1, with one unpaired electron, its 6 nearest Mg (at first 2.70 Å away) move about 0.1 Å outwards. At a charge of 0, its 6 nearest Mg (at first 2.70 Å away) move about 0.15 Å inwards.", "No run was made at a negative charge, since the search stops where PBEsol shows no level of the defect's own for more electrons, so such a state isn't ruled out.", "The charge +1 is stable by only 0.08 eV, which is within this method's error, so it may not be stable at all."]}, "run_times": {"this_property": ["Our DFT code, r²SCAN DFPT permittivity and Born charges with their ground state (4 atoms, 108 k-points, further k-points of its own for the field's response): 17 s on 4 vCPUs (Intel Xeon).", "Our DFT code, RPA@r²SCAN dielectric matrix at one q-point with its ground state (4 atoms, 4 k-points, 683 empty bands, 150 eV screening cutoff): 7 s on 4 vCPUs (Intel Xeon).", "Our DFT code, DD-RSH-CAM single point (4 atoms, 108 k-points): 9 s on 16 vCPUs (Intel Xeon).", "Our DFT code, r²SCAN single point (4 atoms, 108 k-points): 4 s on 4 vCPUs (Intel Xeon).", "Our DFT code, HSE06 single point (4 atoms, 108 k-points): 10 s on 16 vCPUs (Intel Xeon).", "Our DFT code, r²SCAN single point with band energies (4 atoms, 256 k-points, bands at 4 k-points): 6 s on 4 vCPUs (Intel Xeon).", "Our DFT code, r²SCAN DFPT Γ-point phonons, permittivity and Born charges with their ground state (4 atoms, 108 k-points, further k-points of its own for the field's response): 18 s on 4 vCPUs (AMD EPYC).", "pydefect, finite-size charge corrections, 8 runs: 1 to 3 s each on 4 vCPUs (AMD EPYC), summing to 17 s.", "Its runs, timed or not, include those on the perfect crystal, and the semilocal search for the defect's structures."]}}